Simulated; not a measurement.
{"title": "Selective deposition: MoCl₅ [molybdenum pentachloride] on a layer of the inhibitor HCOOH [formic acid] on amorphous Al₂O₃ with 7.2 OH per nm²", "layer": {"each_molecule_binds_by": "HCOOH + OH* → CHO₂* + H₂O", "molecules_in_the_full_cell": 5, "molecules_per_nm2": 4.5, "note": "The layer is taken as given here, whether or not it would form and last at a process's temperature."}, "notation": "A star marks what is bound to the surface, and an inhibitor's group is written as its formula in square brackets.", "series": [{"series": "Selective deposition: MoCl₅ [molybdenum pentachloride] on a layer of HCOOH [formic acid] on each surface", "what_changes": "the surface"}, {"series": "Selective deposition: each precursor on a layer of HCOOH [formic acid] on amorphous Al₂O₃ with 7.2 OH per nm²", "what_changes": "the precursor"}, {"series": "Selective deposition: MoCl₅ [molybdenum pentachloride] on a layer of each inhibitor on amorphous Al₂O₃ with 7.2 OH per nm²", "what_changes": "the inhibitor"}], "method": {"slab": "The slab was cut from a glass that the learned potential PET-MAD-S 1.6 quenched from the melt, and that r²SCAN+rVV10 relaxed to zero stress. Its lower part is held, and carries three split water molecules. That potential placed the water, and annealed the slab, and r²SCAN+rVV10 then chose among several forms. Learned potentials proposed the layer's packing. For this record DFT relaxed all but the 52 held atoms of the slab's 121 (Al₃₆C₅H₁₄O₆₆), in a periodic cell of 10.36 by 10.70 Å at 90° (1.11 nm²) that is 30 Å high. Those atoms and that height are the full layer's.", "dft": "Plane-wave PAW DFT, with a cutoff of 540 eV (around which the plane waves fade out), the Γ point alone, Gaussian smearing of 0.01 eV and a dipole correction. Each gas is one molecule in a box, at the same cutoff. Structures were converged on r²SCAN+rVV10's own forces, to 0.05 eV/Å, or at worst 0.1, unless a doubt says otherwise, by our optimiser, in which a learned potential only chooses the next point. Each energy is then a single point with a search for lower electronic states, magnetic ones included. The values in HSE06-D3(BJ), optB88-vdW and rev-vdW-DF2 are such single points on r²SCAN+rVV10's structures, and not those methods' own minima or saddles.", "search": "The structures were proposed by the potential PET-MAD (PET-MAD-S 1.6, learned from r²SCAN without spin), with D3(BJ) added. For binding, the whole precursor was dropped on the layer from up to 32 starts, and the lowest were briefly annealed with the layer. A reaction's own start counts as bound too, unless the potential's way in to it has a hump that would hinder it. A lower start behind such a hump is noted, or listed as a reaction if it binds by over 1.8 eV. Each search's energies count from the lowest, in DFT, of a few forms of the layer alone, among them any lower one that it had itself made. These reactions were searched, unless a note says otherwise: up to three sorts with the face itself, at the roomiest places that the layer leaves, and the likeliest of a few sorts of attack on the inhibitor. For each, the precursor was lowered into the layer from up to 32 starts, held with its bonds half made, and annealed. The lowest structures were climbed to saddles, or scanned along those bonds. Where the top was low, the precursor was also drawn back out by stages, to look for a higher point on its way in. DFT then converged the best path's top and its products, but didn't follow the path between them. A saddle has a negative curvature in DFT along the reacting bonds, and may have soft unstable motions besides. Where none was reached, the top is a structure that springs held, without the springs' energy, which can lie above or below the true saddle. Where the way in has a top too, the values are for the one whose free energy at 500 K is estimated to be higher, and each rate takes whichever is higher by its own method and temperature. One search or more was repeated with springs that keep the face's reacting atoms or the attacked inhibitor in place, as its first path had strayed. That can also bar a real path, such as one that pulls an atom out of the face. A second learned potential also annealed some of the best structures, and its structure is used where DFT found that clearly lower. A lower pose or path, or another reaction altogether, may exist.", "warnings": "The optimiser's points go through the program's interface for dynamics, which can warn of a trajectory's energy whenever the search jumps to an unrelated structure. A real change of electronic state at a given structure shows against its single point, and is then listed as a doubt.", "states": "All of these are r²SCAN+rVV10's, unless a key names another method. An atom's number is its place in the cell, and a bonded neighbour is any atom within about 1.3 times the sum of the covalent radii, which at a saddle can be a mere contact. Energies count from the surface before the step, with any arriving gas far away. Atoms' moments are Hirshfeld's. A slab's gap and edges are those of the whole thin slab at its k-points, surface states and underside included, so they aren't the material's own. The dipole is the whole cell's, and is positive where its positive end is on top. The room above a site is the mean distance to the inhibitors' nearest heavy atom from points 1.5, 3 and 4.5 Å above it, each counted up to 6 Å. Positions are those of the precursor and the atoms that hold it, with the vacuum along +z.", "rates": "Rates are by transition-state theory, from each named method's energies on r²SCAN+rVV10's structures, with a value for each temperature. The spread is the range of the methods' logarithms. rev-vdW-DF2 and optB88-vdW are close kin, so their agreement shows little. Gases are ideal, with their translation, rigid rotation, symmetry number and spin. Calculated vibrations are r²SCAN+rVV10's harmonic ones, of the whole molecule and of the surface's light atoms that it engages. A small imaginary one counts as real, and any under 50 cm⁻¹ is raised to that. Vibrations from the clean face are r²SCAN+rVV10's harmonic ones for the same sort of state without the inhibitor, so they leave out any entropy that crowding takes. Estimated vibrations come from a rule of ours, which turns a gas's rigid motions into soft vibrations and is fitted to calculated ones, so their prefactors are only typical ones. On 919 calculated states, most of them outside that fit, it misses the free energy's thermal part by 12% on average (about 13-fold in a rate at 280 °C), and by far more with bulky ligands, so it's shifted to match a like calculated state where there is one. Every site is taken to cover 0.2 nm², to match the calculated one, to ignore its neighbours and to trap each molecule that strikes it while it's empty. Desorption follows from that by detailed balance. “At once” marks a constant over kT/h, about 10¹³ s⁻¹, where this theory fails and no spread is given. A reaction's rate is how fast an unreacted site is converted for good, if that were its only reaction. A product can fall back until its by-product leaves, or until a further step uses it up, which is assumed to take a second. Only the time that a site spends unreacted is counted, so a rate can exceed that step's. The rate includes the wait for a molecule, so it can't exceed the collisions, and methods that all reach that limit may still differ on the barrier. Tunnelling, other conformers and a weakly bound molecule's free gliding are left out, so the spread isn't the whole error. These are single steps on an ideal face, and not rates of growth."}, "known_errors": ["This method's transition states missed our check against measurements: r²SCAN+rVV10 put 18 of 19, mostly of small molecules on silicon and metals, lower against the gas than experiments do, and was off by 0.38 eV on average (76% of their mean size, or 3.7 decades in a rate at 250 °C), and rev-vdW-DF2 by 0.30 eV (59%). A second check judged r²SCAN+rVV10's mean errors by pass marks that we fixed beforehand. Its measurements are mostly of small molecules, and its desorptions mostly of weakly bound ones, near 200 K. The 55 free-energy barriers to desorption from metals were 22% off, mostly too high, which passes, but is no better than guessing one value for all (rev-vdW-DF2 was 30% off, mostly too low, and misses). Without Au and Ag r²SCAN+rVV10's error is 32%, which would miss. The 31 on bare oxides and graphite were 18% off, which passes (rev-vdW-DF2 was 29% off, and misses). The 20 prefactors of desorption were 1.5 decades off, mostly too high, which only just passes, but is no better than guessing one value for all. The 16 free-energy barriers to a first reaction on metals were 26% off, mostly too low, which misses (rev-vdW-DF2 was 26% off, mostly too low, and misses). The 14 free-energy barriers to a layer's decomposition on metals were 51% off, mostly too high, which misses, and is no better than guessing one value for all (rev-vdW-DF2 was 50% off, and misses). The worst was four times too high, in a perfect layer that left its fragments no free site, and 3 more layers gave no value. The 10 chances that a precursor reacts at a collision were 4.2 decades off, too high in 8, which misses, and is no better than guessing one value for all (rev-vdW-DF2 was 4.0 decades off, too high in 8, and misses). About half of those references are our estimates from the dose that saturates a face, whereas the calculation is for its best site. The 12 chances that H₂ or CH₄ reacts at a collision with a metal were 1.6 decades off, too high in 12, which passes (rev-vdW-DF2 was 1.0 decades off, too high in 10, and passes). The 43 full layers' densities were 27% off, which misses. On metals the outcome was right for 42 of 43 molecules that react on heating, and 18 of 27 that leave whole, which misses. Another 5 of its slowest cases hadn't ended. No rate was checked for a precursor of Mo, Ru or Hf, on a native oxide, or for any precursor on a layer.", "The layer is one packing in a small periodic cell, on an ideal slab, and a missing molecule repeats in every cell. A real layer has a range of gaps, and boundaries and dirt, and can spread aside to make room. A co-reactant can also change it, as by hydrolysing a silane's remaining ligands. So these numbers don't say whether a real film grows. No barrier in a layer has been checked against a measurement.", "Forty cases on layers were searched again, from another seed and with twice the effort. In r²SCAN+rVV10, 76 bound states moved by 0.06 eV on average (5% of the binding), and three were lower by 0.2 to 0.9 eV. 126 reactions' tops moved by 0.15 eV (13% of their mean distance from the gas's level): 12 were lower by 0.2 to 1.3 eV, and 14 higher by 0.2 to 1.0. So the fastest rate at 250 °C moved over a hundredfold on 17 of 75 faces. Both searches share their potentials and their rules for sites, and can miss the same path.", "Outside the rates, energies are electronic ones, extrapolated to no smearing, with no zero-point, thermal or entropy terms and no spin–orbit coupling. They hold for this slab and coverage, and the slab's size wasn't varied for this case.", "These are calculated steps on ideal slabs, and no forecast of whether or where a film grows, even where the methods agree. A rule that we built on such steps called 22 of 50 published cases of selective deposition rightly (44%), where always saying “no selectivity” gets 25.", "The Al₂O₃ slab isn't in its lowest form. The values here count from the slab as it was prepared, unless they say otherwise."], "doubts": ["This is one patch of 1.1 nm² of one glass, whose sites differ from each other and from other patches'."], "on_the_full_layer": {"doubts": ["Some of these results are doubtful; see the notes after them."], "the_layer_alone": {"room_above_the_roomiest_site_Å": 3.0, "gap_eV": {"r²SCAN+rVV10": 4.61, "HSE06-D3(BJ)": 5.71}, "band_edges_from_the_vacuum_eV": {"r²SCAN+rVV10": {"highest_filled": -6.69, "lowest_empty": -2.08}, "HSE06-D3(BJ)": {"highest_filled": -7.54, "lowest_empty": -1.82}}, "dipole_e_Å": -0.24}, "binding": {"value": {"quantity": "adsorption energy of the whole precursor, which is negative where it binds", "eV": {"r²SCAN+rVV10": -1.36, "HSE06-D3(BJ)": -1.48, "optB88-vdW": -1.47, "rev-vdW-DF2": -1.2}, "agreement": "The slab's 4 methods with dispersion agree on the sign, and span 0.28 eV, or 21% of r²SCAN+rVV10's value."}, "held_by": "bonding of its Mo to an inhibitor's O", "shortest_distances_Å": {"its Mo to an inhibitor's O": 2.13}, "height_of_its_Mo_above_the_undisturbed_layer's_highest_heavy_atom_Å": 1.0, "bader_charge_of_the_bound_molecule_e": -0.14}, "reactions": [{"sort": "scission of its Mo–Cl bond", "equation": "MoCl₅ → MoCl₄* + Cl*", "outcome": "Its products didn't keep their bonds as DFT relaxed them."}, {"sort": "exchange of its Cl with the face's O–H", "equation": "O–H* + MoCl₅ → O–MoCl₄* + HCl", "outcome": "DFT converged a saddle.", "doubts": ["Some of these results are doubtful; see the notes after them."], "values": [{"quantity": "energy of the saddle, from the layer and the gas apart", "eV": {"r²SCAN+rVV10": 0.79, "HSE06-D3(BJ)": 0.65, "optB88-vdW": 0.77, "rev-vdW-DF2": 1.06}, "agreement": "The slab's 4 methods with dispersion agree on the sign, and span 0.41 eV, or 52% of r²SCAN+rVV10's value."}, {"quantity": "barrier, from the bound precursor to the saddle", "eV": {"r²SCAN+rVV10": 2.15, "HSE06-D3(BJ)": 2.12, "optB88-vdW": 2.24, "rev-vdW-DF2": 2.26}, "agreement": "The slab's 4 methods with dispersion span 0.14 eV, or 7% of r²SCAN+rVV10's value."}, {"quantity": "that top less the same reaction's on the clean face, each from its own reactants apart, in its own cell and at its own best site, which needn't be the same one", "eV": {"r²SCAN+rVV10": 2.1, "HSE06-D3(BJ)": 2.09, "optB88-vdW": 2.0, "rev-vdW-DF2": 2.08}, "agreement": "The slab's 4 methods with dispersion agree on the sign, and span 0.10 eV, or 5% of r²SCAN+rVV10's value."}, {"quantity": "reaction energy with all the products on the surface, from the layer and the gas apart", "eV": {"r²SCAN+rVV10": -0.22, "HSE06-D3(BJ)": -0.37, "optB88-vdW": -0.22, "rev-vdW-DF2": 0.11}, "agreement": "The slab's 4 methods with dispersion disagree on the sign, and span 0.48 eV, or 218% of r²SCAN+rVV10's value."}, {"quantity": "reaction energy with its last product in the gas, from the layer and the gas apart", "eV": {"r²SCAN+rVV10": 0.16, "HSE06-D3(BJ)": 0.02, "optB88-vdW": 0.2, "rev-vdW-DF2": 0.44}, "agreement": "The slab's 4 methods with dispersion agree on the sign, and span 0.42 eV, or 262% of r²SCAN+rVV10's value."}], "notes": ["HSE06-D3(BJ)'s values are less sure, since the program warned of the reaction's top, the products on the surface and the surface without what leaves (dispersion reference change)."], "states": [{"state": "the reaction's top", "energy_eV": 0.79, "lengths_Å": {"H101–Cl124": 1.33, "Mo122–O84": 1.9, "O84–H101": 1.62, "Mo122–Cl124": 3.9}, "height_of_its_Mo_above_the_undisturbed_layer's_highest_heavy_atom_Å": 0.0, "other_changes_among_the_surface's_own_bonds": "Al79–O108 formed, and Al82–O84 parted", "bonded_neighbours_Å": {"O84": "Al72 1.78, Mo122 1.90", "H101": "Cl124 1.33", "Mo122": "O84 1.90, O106 2.03, Cl123 2.28, Cl126 2.29, Cl125 2.31, Cl127 2.46", "Cl124": "H101 1.33"}, "bader_charges_e": {"O84": -1.28, "H101": 0.41, "Mo122": 2.32, "Cl124": -0.43}, "moments_muB": {"cell": 1.0, "Mo122": 0.8}, "gap_eV": {"r²SCAN+rVV10": 0.84, "HSE06-D3(BJ)": 2.07}, "dipole_e_Å": -1.08}, {"state": "the products on the surface", "energy_eV": -0.22, "lengths_Å": {"H101–Cl124": 1.29, "Mo122–O84": 1.84, "O84–H101": 5.41, "Mo122–Cl124": 5.04}, "height_of_its_Mo_above_the_undisturbed_layer's_highest_heavy_atom_Å": -0.5, "other_changes_among_the_surface's_own_bonds": "Al79–O108 formed, and Al82–O84 parted", "bonded_neighbours_Å": {"O84": "Al72 1.78, Mo122 1.84", "H101": "Cl124 1.29", "Mo122": "O84 1.84, O106 2.15, Cl126 2.27, Cl125 2.32, Cl123 2.32, Cl127 2.38", "Cl124": "H101 1.29"}, "bader_charges_e": {"O84": -1.21, "H101": 0.36, "Mo122": 2.3, "Cl124": -0.35}, "moments_muB": {"cell": 1.0, "Mo122": 0.78}, "gap_eV": {"r²SCAN+rVV10": 1.0, "HSE06-D3(BJ)": 2.23}, "dipole_e_Å": -1.04}, {"state": "the surface without what leaves", "energy_eV": 0.16, "lengths_Å": {"Mo122–O84": 1.84}, "height_of_its_Mo_above_the_undisturbed_layer's_highest_heavy_atom_Å": -0.5, "other_changes_among_the_surface's_own_bonds": "Al79–O108 formed, and Al82–O84 parted", "bonded_neighbours_Å": {"O84": "Al72 1.78, Mo122 1.84", "Mo122": "O84 1.84, O106 2.15, Cl126 2.27, Cl123 2.32, Cl125 2.32, Cl127 2.38"}, "bader_charges_e": {"O84": -1.2, "Mo122": 2.3}, "moments_muB": {"cell": 1.0, "Mo122": 0.78}, "gap_eV": {"r²SCAN+rVV10": 1.01, "HSE06-D3(BJ)": 2.24}, "dipole_e_Å": -1.0}], "positions_Å": {"the reaction's top": "Al72 2.71 8.16 14.89; O84 3.29 8.88 16.41; H101 3.44 10.50 16.50; O106 3.54 6.39 17.48; Mo122 3.49 8.29 18.21; Cl123 5.77 8.38 18.18; Cl124 3.91 11.73 16.44; Cl125 3.39 7.22 20.26; Cl126 3.33 10.31 19.26; Cl127 1.04 8.08 18.23"}, "notes_on_the_results": {"doubts": ["Its saddle wasn't followed down to the reactants and the products.", "The search moved inhibitors by up to 2.1 Å across the face, and the energies include that. No barrier to those moves was calculated, so the layer may block more than this shows.", "Bonds that the equation doesn't show have changed in the reaction's top (Al72–O106 parted), and its energy includes that."]}}, {"sort": "an attack at the O that anchors the inhibitor, with a ligand going to the face's Al", "equation": "[CHO₂]* + MoCl₅ → Cl* + [CHO₂]MoCl₄*"}], "rates": {"celsius": [250, 400, 550], "gas_pressure_Pa": 10, "log10_collisions_with_a_site_per_second": [4.1, 4.1, 4.0], "the_whole_molecule": {"vibrations": "estimated", "entropy_of_adsorption_J_per_mol_K_at_400_C_and_1_bar": -203, "desorption": {"log10_prefactor_per_second_at_400_C": 18.5, "arrhenius_activation_energy_eV_at_400_C": {"r²SCAN+rVV10": 1.32, "rev-vdW-DF2": 1.15, "optB88-vdW": 1.43, "HSE06-D3(BJ)": 1.43}, "log10_rate_constant_per_second": {"r²SCAN+rVV10": [5.8, 8.6, 10.4], "rev-vdW-DF2": [7.3, 9.9, 11.4], "optB88-vdW": [4.7, 7.8, 9.7], "HSE06-D3(BJ)": [4.7, 7.8, 9.7], "spread": [2.6, 2.1, 1.7]}}, "log10_share_of_sites_taken_if_it_did_not_react": {"r²SCAN+rVV10": [-1.6, -4.5, -6.4], "rev-vdW-DF2": [-3.2, -5.8, -7.4], "optB88-vdW": [-0.7, -3.7, -5.7], "HSE06-D3(BJ)": [-0.6, -3.7, -5.6], "spread": [2.6, 2.1, 1.8]}}, "reactions": [{"equation": "O–H* + MoCl₅ → O–MoCl₄* + HCl", "vibrations": "calculated and from the clean face and estimated", "over_its_transition_state_from_the_bound_molecule": {"log10_prefactor_per_second_at_400_C": 13.2, "arrhenius_activation_energy_eV_at_400_C": {"r²SCAN+rVV10": 2.15, "rev-vdW-DF2": 2.27, "optB88-vdW": 2.24, "HSE06-D3(BJ)": 2.13}, "log10_rate_constant_per_second": {"r²SCAN+rVV10": [-7.5, -2.9, 0.0], "rev-vdW-DF2": [-8.6, -3.8, -0.7], "optB88-vdW": [-8.4, -3.6, -0.5], "HSE06-D3(BJ)": [-7.3, -2.7, 0.2], "spread": [1.3, 1.1, 0.9]}}, "log10_reverse_rate_constant_per_second": {"r²SCAN+rVV10": [2.0, 4.1, 5.4], "rev-vdW-DF2": [2.6, 4.5, 5.7], "optB88-vdW": [2.3, 4.2, 5.5], "HSE06-D3(BJ)": [1.9, 4.0, 5.3], "spread": [0.7, 0.5, 0.4]}, "desorption_of_its_by_product": {"log10_prefactor_per_second_at_400_C": 14.8, "arrhenius_activation_energy_eV_at_400_C": {"r²SCAN+rVV10": 0.29, "rev-vdW-DF2": 0.24, "optB88-vdW": 0.33, "HSE06-D3(BJ)": 0.29}, "log10_rate_constant_per_second": {"r²SCAN+rVV10": [12.1, 12.7, 13.1], "rev-vdW-DF2": [12.5, 13.0, "at once"], "optB88-vdW": [11.7, 12.4, 12.8], "HSE06-D3(BJ)": [12.0, 12.6, 13.0], "spread": [0.8, 0.6, null]}}, "log10_chance_that_a_colliding_molecule_reacts_before_it_leaves": {"r²SCAN+rVV10": [-13.3, -11.5, -10.4], "rev-vdW-DF2": [-16.0, -13.6, -12.1], "optB88-vdW": [-13.1, -11.4, -10.3], "HSE06-D3(BJ)": [-11.9, -10.5, -9.5], "spread": [4.1, 3.1, 2.6]}, "log10_rate_per_site_per_second_if_it_were_the_only_reaction": {"r²SCAN+rVV10": [-9.2, -7.5, -6.3], "rev-vdW-DF2": [-11.8, -9.5, -8.0], "optB88-vdW": [-9.1, -7.3, -6.2], "HSE06-D3(BJ)": [-7.9, -6.4, -5.5], "spread": [3.9, 3.1, 2.5]}}, {"equation": "[CHO₂]* + MoCl₅ → Cl* + [CHO₂]MoCl₄*, where the inhibitor's group is in square brackets", "note": "By r²SCAN+rVV10 at 250 °C its product mostly falls back, so its rate rests on the assumed further step, and would be higher if that is quicker.", "vibrations": "calculated and estimated", "over_its_transition_state_from_the_bound_molecule": {"log10_prefactor_per_second_at_400_C": 13.4, "log10_rate_constant_per_second": {"r²SCAN+rVV10": [0.5, 3.3, 5.2], "rev-vdW-DF2": [0.5, 3.3, 5.2], "optB88-vdW": [0.6, 3.4, 5.2], "HSE06-D3(BJ)": [0.2, 3.1, 5.0], "spread": [0.4, 0.3, 0.2]}}, "log10_rate_per_site_per_second_if_it_were_the_only_reaction": {"r²SCAN+rVV10": [-9.7, -10.8, -11.4], "rev-vdW-DF2": [-11.7, -12.3, -12.7], "optB88-vdW": [-9.1, -10.2, -11.0], "HSE06-D3(BJ)": [-9.0, -10.2, -10.9], "spread": [2.7, 2.1, 1.8]}}]}, "notes_on_the_results": {"doubts": ["D3's coefficients for Mo switch near these structures, by a step of about 0.10 eV for each such atom, so HSE06-D3(BJ)'s values are less sure."]}}, "on_the_layer_with_one_molecule_missing": {"doubts": ["Some of these results are doubtful; see the notes after them."], "the_layer_alone": {"room_above_the_roomiest_site_Å": 3.4, "gap_eV": {"r²SCAN+rVV10": 4.69, "HSE06-D3(BJ)": 5.75}, "band_edges_from_the_vacuum_eV": {"r²SCAN+rVV10": {"highest_filled": -6.86, "lowest_empty": -2.17}, "HSE06-D3(BJ)": {"highest_filled": -7.67, "lowest_empty": -1.92}}, "dipole_e_Å": -0.28}, "binding": {"value": {"quantity": "adsorption energy of the whole precursor, which is negative where it binds", "eV": {"r²SCAN+rVV10": -1.51, "HSE06-D3(BJ)": -1.59, "optB88-vdW": -1.56, "rev-vdW-DF2": -1.3}, "agreement": "The slab's 4 methods with dispersion agree on the sign, and span 0.29 eV, or 19% of r²SCAN+rVV10's value."}, "held_by": "bonding of its Mo to an inhibitor's O and bonding of its Cl to the face's Al", "shortest_distances_Å": {"its Cl to the face's Al": 2.57, "its Mo to an inhibitor's O": 2.08}, "height_of_its_Mo_above_the_undisturbed_layer's_highest_heavy_atom_Å": 0.8, "bader_charge_of_the_bound_molecule_e": -0.17}, "reactions": [{"sort": "scission of its Mo–Cl bond", "equation": "MoCl₅ → MoCl₄* + Cl*"}, {"sort": "exchange of its Cl with the face's O–H", "equation": "O–H* + MoCl₅ → O–MoCl₄* + HCl", "outcome": "DFT converged a saddle, which in the learned potential leads from the whole precursor to the products. On the way in between the inhibitors, the potential found no hump that lay above both its own top of the reaction and a level 1.1 eV under the gas.", "doubts": ["Some of these results are doubtful; see the notes after them."], "values": [{"quantity": "energy of the saddle, from the layer and the gas apart", "eV": {"r²SCAN+rVV10": 0.56, "HSE06-D3(BJ)": 0.52, "optB88-vdW": 0.49, "rev-vdW-DF2": 0.73}, "agreement": "The slab's 4 methods with dispersion agree on the sign, and span 0.24 eV, or 43% of r²SCAN+rVV10's value."}, {"quantity": "barrier, from the bound precursor to the saddle", "eV": {"r²SCAN+rVV10": 2.07, "HSE06-D3(BJ)": 2.11, "optB88-vdW": 2.05, "rev-vdW-DF2": 2.03}, "agreement": "The slab's 4 methods with dispersion span 0.08 eV, or 4% of r²SCAN+rVV10's value."}, {"quantity": "that top less the same reaction's on the clean face, each from its own reactants apart, in its own cell and at its own best site, which needn't be the same one", "eV": {"r²SCAN+rVV10": 1.88, "HSE06-D3(BJ)": 1.97, "optB88-vdW": 1.72, "rev-vdW-DF2": 1.74}, "agreement": "The slab's 4 methods with dispersion agree on the sign, and span 0.25 eV, or 13% of r²SCAN+rVV10's value."}, {"quantity": "reaction energy with all the products on the surface, from the layer and the gas apart", "eV": {"r²SCAN+rVV10": -0.8, "HSE06-D3(BJ)": -1.02, "optB88-vdW": -0.85, "rev-vdW-DF2": -0.59}, "agreement": "The slab's 4 methods with dispersion agree on the sign, and span 0.43 eV, or 54% of r²SCAN+rVV10's value."}, {"quantity": "reaction energy with its last product in the gas, from the layer and the gas apart", "eV": {"r²SCAN+rVV10": -0.32, "HSE06-D3(BJ)": -0.51, "optB88-vdW": -0.36, "rev-vdW-DF2": -0.14}, "agreement": "The slab's 4 methods with dispersion agree on the sign, and span 0.37 eV, or 116% of r²SCAN+rVV10's value."}], "notes": ["HSE06-D3(BJ)'s values are less sure, since the program warned of the reaction's top (dispersion reference change)."], "states": [{"state": "the reaction's top", "energy_eV": 0.56, "lengths_Å": {"H100–Cl122": 1.49, "Mo120–O71": 1.95, "O71–H100": 1.31, "Mo120–Cl122": 2.62}, "height_of_its_Mo_above_the_undisturbed_layer's_highest_heavy_atom_Å": 0.0, "bonded_neighbours_Å": {"O71": "Mo120 1.95, Al89 2.06, Al88 2.27", "H100": "Cl122 1.49", "Mo120": "O71 1.95, Cl121 2.26, Cl123 2.27, Cl125 2.27, Cl124 2.43, Cl122 2.62", "Cl122": "H100 1.49, Mo120 2.62"}, "bader_charges_e": {"O71": -1.27, "H100": 0.51, "Mo120": 2.19, "Cl122": -0.48}, "moments_muB": {"cell": 1.0, "Mo120": 0.82}, "gap_eV": {"r²SCAN+rVV10": 0.67, "HSE06-D3(BJ)": 1.87}, "dipole_e_Å": -0.38}, {"state": "the products on the surface", "energy_eV": -0.8, "lengths_Å": {"H100–Cl122": 1.35, "Mo120–O71": 1.82, "O71–H100": 7.34, "Mo120–Cl122": 7.09}, "height_of_its_Mo_above_the_undisturbed_layer's_highest_heavy_atom_Å": -0.4, "bonded_neighbours_Å": {"O71": "Mo120 1.82, Al88 1.94, Al89 2.06", "H100": "Cl122 1.35", "Mo120": "O71 1.82, Cl121 2.23, Cl125 2.24, Cl123 2.27, Cl124 2.46", "Cl122": "H100 1.35"}, "bader_charges_e": {"O71": -1.23, "H100": 0.44, "Mo120": 2.22, "Cl122": -0.51}, "moments_muB": {"cell": 1.0, "Mo120": 0.79}, "gap_eV": {"r²SCAN+rVV10": 0.97, "HSE06-D3(BJ)": 2.18}, "dipole_e_Å": -0.64}, {"state": "the surface without what leaves", "energy_eV": -0.32, "lengths_Å": {"Mo120–O71": 1.81}, "height_of_its_Mo_above_the_undisturbed_layer's_highest_heavy_atom_Å": -0.4, "bonded_neighbours_Å": {"O71": "Mo120 1.81, Al88 1.95, Al89 2.07", "Mo120": "O71 1.81, Cl121 2.24, Cl125 2.25, Cl123 2.27, Cl124 2.46"}, "bader_charges_e": {"O71": -1.22, "Mo120": 2.22}, "moments_muB": {"cell": 1.0, "Mo120": 0.79}, "gap_eV": {"r²SCAN+rVV10": 1.0, "HSE06-D3(BJ)": 2.2}, "dipole_e_Å": -0.32}], "positions_Å": {"the reaction's top": "O71 8.87 6.66 16.32; Al88 10.00 7.07 14.40; Al89 7.54 5.51 15.25; H100 9.83 5.85 16.72; Mo120 8.37 6.75 18.20; Cl121 6.70 8.26 18.35; Cl122 10.49 5.24 17.90; Cl123 9.75 8.09 19.41; Cl124 6.62 5.24 17.45; Cl125 8.11 5.52 20.10"}, "notes_on_the_results": {"doubts": ["The search took the layer to a lower form. Relaxed alone in r²SCAN+rVV10, it lies 0.06 eV lower for the products on the surface and 0.06 eV lower for the surface without what leaves, and those energies count from it. No barrier to the layer's change was calculated."]}}, {"sort": "an attack at the O that anchors the inhibitor, with a ligand going to the face's Al", "equation": "[CHO₂]* + MoCl₅ → Cl* + [CHO₂]MoCl₄*", "outcome": "DFT converged a saddle, which in the learned potential leads from the whole precursor to the products. On the way in between the inhibitors, the potential found no hump that lay above both its own top of the reaction and a level 1.1 eV under the gas.", "doubts": ["Some of these results are doubtful; see the notes after them."], "values": [{"quantity": "energy of the saddle, from the layer and the gas apart", "eV": {"r²SCAN+rVV10": 0.01, "HSE06-D3(BJ)": -0.03, "optB88-vdW": -0.12, "rev-vdW-DF2": 0.12}, "agreement": "The slab's 4 methods with dispersion disagree on the sign, and span 0.24 eV."}, {"quantity": "barrier, from the bound precursor to the saddle", "eV": {"r²SCAN+rVV10": 1.51, "HSE06-D3(BJ)": 1.56, "optB88-vdW": 1.45, "rev-vdW-DF2": 1.42}, "agreement": "The slab's 4 methods with dispersion span 0.14 eV, or 9% of r²SCAN+rVV10's value."}, {"quantity": "reaction energy with all the products on the surface, from the layer and the gas apart", "eV": {"r²SCAN+rVV10": -0.35, "HSE06-D3(BJ)": -0.35, "optB88-vdW": -0.48, "rev-vdW-DF2": -0.23}, "agreement": "The slab's 4 methods with dispersion agree on the sign, and span 0.25 eV, or 71% of r²SCAN+rVV10's value."}], "states": [{"state": "the reaction's top", "energy_eV": 0.01, "lengths_Å": {"Mo120–O114": 2.24, "Cl121–Al89": 2.23, "Mo120–Cl121": 3.69}, "height_of_its_Mo_above_the_undisturbed_layer's_highest_heavy_atom_Å": 1.2, "other_changes_among_the_surface's_own_bonds": "O70–Al84 formed", "bonded_neighbours_Å": {"Al89": "O90 1.84, O71 1.89, O81 1.90, O78 1.97, Cl121 2.23", "O114": "C113 1.30, Al75 2.02, Mo120 2.24", "Mo120": "Cl122 2.18, Cl124 2.22, Cl123 2.23, Cl125 2.27, O114 2.24", "Cl121": "Al89 2.23"}, "bader_charges_e": {"Al89": 2.59, "O114": -1.32, "Mo120": 2.12, "Cl121": -0.83}, "moments_muB": {"cell": 1.0, "Mo120": 0.83}, "gap_eV": {"r²SCAN+rVV10": 0.4, "HSE06-D3(BJ)": 1.35}, "dipole_e_Å": -0.12}, {"state": "the products on the surface", "energy_eV": -0.35, "lengths_Å": {"Mo120–O114": 2.2, "Cl121–Al89": 2.23, "Mo120–Cl121": 4.46}, "height_of_its_Mo_above_the_undisturbed_layer's_highest_heavy_atom_Å": 0.9, "other_changes_among_the_surface's_own_bonds": "O70–Al84 formed", "bonded_neighbours_Å": {"Al89": "O90 1.85, O71 1.88, O81 1.90, O78 1.98, Cl121 2.23", "O114": "C113 1.30, Al75 1.96, Mo120 2.20", "Mo120": "O114 2.20, O106 2.26, Cl122 2.21, Cl123 2.24, Cl125 2.26, Cl124 2.28", "Cl121": "Al89 2.23"}, "bader_charges_e": {"Al89": 2.59, "O114": -1.35, "Mo120": 2.16, "Cl121": -0.77}, "moments_muB": {"cell": 1.0, "Mo120": 0.85, "Cl125": 0.12, "Cl123": 0.11}, "gap_eV": {"r²SCAN+rVV10": 0.65, "HSE06-D3(BJ)": 1.66}, "dipole_e_Å": -0.4}], "notes_on_the_results": {"doubts": ["Bonds that the equation doesn't show have changed in the products on the surface (Al63–O104 parted), and its energy includes that."]}}], "rates": {"celsius": [250, 400, 550], "gas_pressure_Pa": 10, "log10_collisions_with_a_site_per_second": [4.1, 4.1, 4.0], "the_whole_molecule": {"vibrations": "estimated", "entropy_of_adsorption_J_per_mol_K_at_400_C_and_1_bar": -184, "desorption": {"log10_prefactor_per_second_at_400_C": 17.5, "arrhenius_activation_energy_eV_at_400_C": {"r²SCAN+rVV10": 1.51, "rev-vdW-DF2": 1.3, "optB88-vdW": 1.56, "HSE06-D3(BJ)": 1.59}, "log10_rate_constant_per_second": {"r²SCAN+rVV10": [2.9, 6.2, 8.3], "rev-vdW-DF2": [4.9, 7.8, 9.5], "optB88-vdW": [2.4, 5.8, 7.9], "HSE06-D3(BJ)": [2.1, 5.6, 7.7], "spread": [2.8, 2.2, 1.8]}}, "log10_share_of_sites_taken_if_it_did_not_react": {"r²SCAN+rVV10": [0.0, -2.1, -4.2], "rev-vdW-DF2": [-0.9, -3.7, -5.5], "optB88-vdW": [0.0, -1.7, -3.9], "HSE06-D3(BJ)": [0.0, -1.5, -3.7], "spread": [0.9, 2.2, 1.8]}}, "reactions": [{"equation": "MoCl₅ → MoCl₄* + Cl*"}, {"equation": "O–H* + MoCl₅ → O–MoCl₄* + HCl", "vibrations": "calculated and from the clean face and estimated", "over_its_transition_state_from_the_bound_molecule": {"log10_prefactor_per_second_at_400_C": 13.2, "arrhenius_activation_energy_eV_at_400_C": {"r²SCAN+rVV10": 2.07, "rev-vdW-DF2": 2.03, "optB88-vdW": 2.05, "HSE06-D3(BJ)": 2.12}, "log10_rate_constant_per_second": {"r²SCAN+rVV10": [-6.8, -2.3, 0.5], "rev-vdW-DF2": [-6.3, -2.0, 0.8], "optB88-vdW": [-6.6, -2.2, 0.6], "HSE06-D3(BJ)": [-7.2, -2.6, 0.3], "spread": [0.9, 0.6, 0.5]}}, "log10_reverse_rate_constant_per_second": {"r²SCAN+rVV10": [0.1, 2.7, 4.5], "rev-vdW-DF2": [0.5, 3.1, 4.8], "optB88-vdW": [0.3, 2.9, 4.6], "HSE06-D3(BJ)": [-1.6, 1.4, 3.4], "spread": [2.1, 1.7, 1.4]}, "desorption_of_its_by_product": {"log10_prefactor_per_second_at_400_C": 14.8, "arrhenius_activation_energy_eV_at_400_C": {"r²SCAN+rVV10": 0.39, "rev-vdW-DF2": 0.35, "optB88-vdW": 0.39, "HSE06-D3(BJ)": 0.41}, "log10_rate_constant_per_second": {"r²SCAN+rVV10": [11.1, 12.0, 12.5], "rev-vdW-DF2": [11.4, 12.2, 12.7], "optB88-vdW": [11.0, 11.9, 12.4], "HSE06-D3(BJ)": [10.8, 11.7, 12.3], "spread": [0.6, 0.5, 0.4]}}, "log10_chance_that_a_colliding_molecule_reacts_before_it_leaves": {"r²SCAN+rVV10": [-9.7, -8.5, -7.7], "rev-vdW-DF2": [-11.3, -9.8, -8.7], "optB88-vdW": [-9.0, -8.0, -7.3], "HSE06-D3(BJ)": [-9.3, -8.2, -7.5], "spread": [2.3, 1.8, 1.4]}, "log10_rate_per_site_per_second_if_it_were_the_only_reaction": {"r²SCAN+rVV10": [-6.8, -4.4, -3.7], "rev-vdW-DF2": [-7.2, -5.7, -4.7], "optB88-vdW": [-6.6, -3.9, -3.2], "HSE06-D3(BJ)": [-7.2, -4.1, -3.4], "spread": [0.6, 1.8, 1.5]}}, {"equation": "[CHO₂]* + MoCl₅ → Cl* + [CHO₂]MoCl₄*, where the inhibitor's group is in square brackets", "note": "By r²SCAN+rVV10 at 250 °C its product mostly falls back, so its rate rests on the assumed further step, and would be higher if that is quicker.", "vibrations": "estimated", "over_its_transition_state_from_the_bound_molecule": {"log10_prefactor_per_second_at_400_C": 13.2, "log10_rate_constant_per_second": {"r²SCAN+rVV10": [-1.9, 1.4, 3.6], "rev-vdW-DF2": [-1.0, 2.1, 4.2], "optB88-vdW": [-1.3, 1.9, 4.0], "HSE06-D3(BJ)": [-2.4, 1.1, 3.3], "spread": [1.4, 1.0, 0.9]}}, "log10_rate_per_site_per_second_if_it_were_the_only_reaction": {"r²SCAN+rVV10": [-13.1, -12.3, -12.5], "rev-vdW-DF2": [-13.0, -13.2, -13.2], "optB88-vdW": [-12.3, -11.3, -11.7], "HSE06-D3(BJ)": [-13.8, -12.2, -12.5], "spread": [1.5, 1.9, 1.5]}}]}, "notes_on_the_results": {"doubts": ["D3's coefficients for Mo switch near these structures, by a step of about 0.10 eV for each such atom, so HSE06-D3(BJ)'s values are less sure."]}}, "run_times": ["annealing of the layer with the learned potential PET-MAD and D3(BJ), 2 runs (119 to 121 atoms): 277 to 380 s each on 16 vCPUs (Intel Xeon).", "search for the precursor's poses on the layer with the learned potential PET-MAD and D3(BJ), 2 runs (125 to 127 atoms): 642 to 742 s each on 16 vCPUs (AMD EPYC, Intel Xeon).", "search for the precursor's reaction in the layer with the learned potential PET-MAD and D3(BJ), 8 runs (125 to 127 atoms): 1,767 to 3,518 s each on 16 vCPUs (AMD EPYC, Intel Xeon).", "r²SCAN+rVV10 relaxation of a molecule in the DFT code, with the learned potential PET-MAD choosing the steps, 2 runs (2 to 6 atoms): 15 to 104 s each on 8 vCPUs (AMD EPYC).", "r²SCAN+rVV10 single point of a molecule in the DFT code, with a search for lower electronic states, 2 runs (2 to 6 atoms): 16 to 59 s each on 8 vCPUs (AMD EPYC).", "r²SCAN+rVV10 relaxation, with the learned potential PET-MAD choosing the steps, 26 runs (119 to 127 atoms): 32 to 1,241 s each on 16 vCPUs (AMD EPYC, Intel Xeon).", "anneals by molecular dynamics, and relaxations with a learned potential, and not DFT, 10 runs (125 to 127 atoms): 150 to 222 s each on one shared H100.", "r²SCAN+rVV10 single point, with a search for lower electronic states, 18 runs (119 to 127 atoms): 46 to 475 s each on 16 vCPUs (AMD EPYC, Intel Xeon).", "r²SCAN+rVV10 search for a saddle in the DFT code, with the learned potential PET-MAD choosing the steps, 7 runs (125 to 127 atoms): 235 to 986 s each on 16 vCPUs (AMD EPYC, Intel Xeon).", "rev-vdW-DF2 single point, with a search for lower electronic states, 4 runs (119 to 125 atoms): 47 to 109 s each on 16 vCPUs (AMD EPYC, Intel Xeon).", "optB88-vdW single point, with a search for lower electronic states, 4 runs (119 to 125 atoms): 32 to 66 s each on 16 vCPUs (AMD EPYC).", "HSE06-D3(BJ) single point, with a search for lower electronic states, 4 runs (119 to 125 atoms): 179 to 545 s each on 16 vCPUs (AMD EPYC, Intel Xeon).", "rev-vdW-DF2 single point of a molecule in the DFT code, with a search for lower electronic states, 2 runs (2 to 6 atoms): 15 to 35 s each on 8 vCPUs (AMD EPYC).", "optB88-vdW single point of a molecule in the DFT code, with a search for lower electronic states, 2 runs (2 to 6 atoms): 11 to 36 s each on 8 vCPUs (AMD EPYC).", "HSE06-D3(BJ) single point of a molecule in the DFT code, with a search for lower electronic states (6 atoms): 16 s on one H200.", "HSE06-D3(BJ) single point of a molecule in the DFT code, with a search for lower electronic states (2 atoms): 14 s on 8 vCPUs (AMD EPYC).", "rev-vdW-DF2 single points on 6 structures in the DFT code, with a search for lower electronic states (127 atoms): 783 s on 16 vCPUs (Intel Xeon).", "optB88-vdW single points on 6 structures in the DFT code, with a search for lower electronic states (127 atoms): 1,282 s on 16 vCPUs (Intel Xeon).", "HSE06-D3(BJ) single points on 6 structures in the DFT code, with a search for lower electronic states (127 atoms): 6,319 s on 16 vCPUs (Intel Xeon).", "r²SCAN+rVV10 force constants by finite differences in the DFT code, 6 runs (119 to 127 atoms): 94 to 2,348 s each on 16 vCPUs (AMD EPYC, Intel Xeon).", "r²SCAN+rVV10 force constants by finite differences in the DFT code (6 atoms): 446 s on 8 vCPUs (AMD EPYC).", "rev-vdW-DF2 single points on 8 structures in the DFT code, with a search for lower electronic states (125 atoms): 553 s on 16 vCPUs (AMD EPYC).", "optB88-vdW single points on 8 structures in the DFT code, with a search for lower electronic states (125 atoms): 1,113 s on 16 vCPUs (Intel Xeon).", "HSE06-D3(BJ) single points on 8 structures in the DFT code, with a search for lower electronic states (125 atoms): 2,637 s on 16 vCPUs (AMD EPYC).", "ωB97M-V single point, with a search for lower electronic states (119 atoms): 396 s on 16 vCPUs (AMD EPYC)."]}